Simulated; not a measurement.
{"formula": "Mg2Au4InSn", "space_group": "R-3m", "property": "orbital make-up of the electronic states", "method": {"name": "r²SCAN, with Löwdin's projections of the states", "program": "our DFT code", "known_error": "In our tests on 61 crystals, our DFT code and VASP agreed within 0.05 eV on a centre and 1 point on a share nine times in ten, but another choice of orbitals often changes a share by 10 to 60% of itself, and typically moves a centre by 0.1 eV, or by 0.3 for an early metal's d and 0.7 for a metal's p."}, "notes": ["Our DFT code projects the states on free atoms' orbitals, made orthogonal by Löwdin's method, and our own script averages over energy, so counts and shares are approximate.", "A shell's centre is the mean energy of the middle 80% of its filled states, over all its element's atoms, and its marks are the means around their 10% and 90% points. Its count includes its share of the bonds, so a formally empty shell has one too.", "Energies are from the Fermi level, and states are counted down to −12 eV, or −17 for In 5s, In 5p, Sn 5s and Sn 5p. A shell may have gaps between its marks, so its centre is a mean and needn't be a level. Weight in a distant band can pull a mark far out, and the centre too.", "Densities of states are of both spins, and are converged to about 5%, except beside narrow peaks and in dips. Those at the Fermi level are averaged over about 0.1 eV, so beside a steep edge they take in its tail.", "These states are calculated without spin–orbit coupling, which would split Au 5d, In 5p and Sn 5p."], "caution": "Some of these results are doubtful; see the notes after them.", "values": {"filled_shells": {"Au 5d": {"electrons_per_atom": 9.7, "centre_eV": -5.17, "lower_mark_eV": -6.3, "upper_mark_eV": -3.9}, "In 5s": {"electrons_per_atom": 1.4, "centre_eV": -6.32, "lower_mark_eV": -9.0, "upper_mark_eV": -1.1}, "In 5p": {"electrons_per_atom": 2.8, "centre_eV": -4.01, "lower_mark_eV": -7.2, "upper_mark_eV": -0.8}, "Sn 5s": {"electrons_per_atom": 1.7, "centre_eV": -7.53, "lower_mark_eV": -10.2, "upper_mark_eV": -1.5}, "Sn 5p": {"electrons_per_atom": 3.3, "centre_eV": -4.02, "lower_mark_eV": -7.1, "upper_mark_eV": -0.8}}, "states_at_the_fermi_level_per_eV_per_atom": 0.27, "mean_states_per_eV_per_atom_in_ranges_from_the_fermi_level": {"−1.5 to 0 eV": 0.27, "−0.3 to 0 eV": 0.24, "0 to 0.3 eV": 0.26, "0 to 1.5 eV": 0.31}, "shares_at_the_fermi_level_percent": {"In 5p": 18, "Sn 5p": 17, "Au 5d": 11, "In 5s": 6, "Sn 5s": 4, "the rest": 44}, "states_at_the_fermi_level_per_eV_per_atom_of_its_element": {"Au 5d": 0.057, "In 5s": 0.12, "In 5p": 0.38, "Sn 5s": 0.083, "Sn 5p": 0.37}}, "structure": {"cell": {"a": 4.748, "c": 23.402}, "sites": [["Mg", "6c", 0, 0, 0.2501], ["Au", "6c", 0, 0, 0.1229], ["Au", "6c", 0, 0, 0.3724], ["In", "3a", 0, 0, 0], ["Sn", "3b", 0, 0, 0.5]], "relaxed_in": "r²SCAN", "starting_structure": "a calculated one from the Alexandria database"}, "ground_state": {"method": "r²SCAN", "program": "our DFT code", "energy_above_hull_meV_per_atom": 86, "magnetic_order": "none"}, "notes_on_the_results": {"notes": ["Within 1.5 eV of the Fermi level the density of states, per eV and atom and averaged over about 0.1 eV, is highest (0.39) at +1.10 eV. Within 1.5 eV of the Fermi level it is lowest (0.24) at −0.20 eV.", "The rest of the states lies in shells that aren't named, such as most elements' outer s, or in no orbital, as between the atoms. At the Fermi level it is so large that the named shells are a poor description. Most metals' empty p shells aren't projected on, so their neighbours' counts and shares take in part of that weight."]}, "run_times": {"this_property": ["Our DFT code, r²SCAN single point with density of states (8 atoms, 9×9×9 k-mesh, 16×16×16 k-mesh for the density of states): 27 s on 16 vCPUs (AMD EPYC)."]}}